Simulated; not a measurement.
{"formula": "MgSiP2", "space_group": "I-42d", "property": "point defect", "of": {"defect": "O on P's site"}, "method": {"name": "HSE06 supercell at one k-point, with the atoms held where r²SCAN left them after a search in PBEsol, and corrected for its size", "program": "VASP 6.6.1, with our DFT code for the band gap and the permittivities, and pydefect 0.10.1 for the correction", "known_error": "Twenty donors' levels were 0.13 eV from measured ones on average, but the eight deeper than 0.1 eV were 0.3 off and the worst 1.2."}, "notes": ["Charges from +1 to −1 were calculated, in a supercell of 48 atoms whose images lie 10.4 Å apart. There, at one mean-value k-point, away from Γ, VASP relaxed nine defect structures with PBEsol, and then, with r²SCAN, the best at each charge that the defect held. A relaxation stops, often at its first step in the second functional, once it is predicted to gain under 4 meV more in the first or 8 meV in the second, and that gain is counted. One that runs out of steps may have up to 50 meV left. The size correction (after Kumagai and Oba) uses a static permittivity of 10.0 to 10.4 by axis.", "Only the nearest neighbours are listed, so longer bonds may be left out.", "The remaining notes are on the crystal's structure and ground state.", "The gap in r²SCAN is typically 20 to 30% too narrow, by our tests."], "values": {"host_band_gap_eV": 2.0, "stable_charges": [1, 0, -1], "transition_levels": [{"charges": "+1/0", "above_valence_band_eV": 1.13, "below_conduction_band_eV": 0.87}, {"charges": "0/-1", "above_valence_band_eV": 1.64, "below_conduction_band_eV": 0.36}]}, "structure": {"cell": {"a": 5.722, "c": 10.192}, "sites": [["Mg", "4a", 0, 0, 0], ["Si", "4b", 0, 0, 0.5], ["P", "8d", 0.2927, 0.25, 0.125]], "relaxed_in": "r²SCAN", "starting_structure": "a calculated one from the Open Quantum Materials Database"}, "ground_state": {"method": "r²SCAN", "program": "our DFT code", "energy_above_hull_meV_per_atom": 0, "magnetic_order": "none"}, "notes_on_the_results": {"notes": ["VASP then ran HSE06 on three of the defect's structures and on the perfect cell, with the atoms held. Those are the states that were stable in r²SCAN or might become so, and the hybrid hasn't tested any other charge. The valence-band top is the perfect cell's highest level, moved by r²SCAN's step from its k-point to the true top, and the gap of 2.0 eV is HSE06's by our DFT code.", "As the Fermi level rises through the gap, the defect's charge goes from +1 to 0, then −1. (+1/0) lies 1.13 eV above the valence-band top and 0.87 eV below the conduction-band bottom. (0/−1) lies 1.64 eV above the valence-band top and 0.36 eV below the conduction-band bottom.", "Counting from the valence-band top, the study from r²SCAN's energies, in the same gap, has (+1/0) at 0.97 eV; (0/−1) at 1.67 eV.", "At a charge of +1, it has 2 Si at 1.76 Å, where P had 2 Si at 2.25 Å and 2 Mg at 2.54 Å, and lies 0.5 Å off the site. At a charge of 0, with one unpaired electron and 55% of the atoms' spin on one Si, it has 1 Si at 1.68 Å and 2 Mg at 2.04 to 2.07 Å, where P had 2 Si at 2.25 Å and 2 Mg at 2.54 Å, and lies 0.7 Å off the site. At a charge of −1, it has 1 Si at 1.66 Å and 2 Mg at 2.00 to 2.04 Å, where P had 2 Si at 2.25 Å and 2 Mg at 2.54 Å, and lies 0.9 Å off the site, and one Mg atom has moved 0.8 Å towards the defect's site."]}, "run_times": {"this_property": ["Our DFT code, r²SCAN single point (8 atoms, 75 k-points): 5 s on 4 vCPUs (AMD EPYC).", "Our DFT code, HSE06 single point with band energies (8 atoms, 75 k-points, bands at 4 k-points): 31 s on 16 vCPUs (AMD EPYC).", "Our DFT code, r²SCAN single point with band energies (8 atoms, 5×5×5 k-mesh, bands at 4 k-points): 7 s on 4 vCPUs (AMD EPYC).", "Our DFT code, r²SCAN DFPT Γ-point phonons, permittivity and Born charges with their ground state (8 atoms, 5×5×5 k-mesh, 5×5×5 k-mesh for the density and further k-points of its own for the field's response): 1.8 min on 4 vCPUs (Intel Xeon).", "pydefect, finite-size charge corrections, 10 runs: 2 s each on 4 vCPUs, summing to 20 s.", "Its runs, timed or not, include those on the perfect crystal, and the semilocal search for the defect's structures."]}}